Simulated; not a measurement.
{"formula": "TiTaMn4", "space_group": "F-43m", "property": "altermagnetism and spin splitting", "method": {"name": "r²SCAN", "program": "dft", "known_error": "Its classing of a given order agreed with a second analysis for all 137 antiferromagnets in our tests, so it is as sure as the calculated order and structure."}, "notes": ["The values leave out spin–orbit coupling.", "The remaining notes are on the crystal's structure and ground state.", "r²SCAN can give a metal moments that are too large, or that the real one lacks, and can choose the wrong order."], "caution": "The crystal's structure or ground state is in some doubt; see the notes after the results.", "values": {"is_altermagnet": false, "largest_spin_moment_within_a_sphere_μB": 2.23, "best_other_order_less_best_altermagnet_meV_per_magnetic_atom": -17}, "structure": {"cell": {"a": 6.881}, "sites": [["Ti", "4a", 0, 0, 0], ["Ta", "4c", 0.25, 0.25, 0.25], ["Mn", "16e", 0.6254, 0.6254, 0.6254]], "relaxed_in": "r²SCAN", "starting_structure": "a calculated one from the Alexandria database"}, "ground_state": {"method": "r²SCAN", "program": "dft", "energy_above_hull_meV_per_atom": 46, "magnetic_order": "antiferromagnetic"}, "notes_on_the_results": {"notes": ["In the calculated order, spins are opposed in 1/3 of the Mn–Mn pairs at 2.43 Å. The real crystal's pattern can be another.", "It isn't an altermagnet, since a translation takes one spin's atoms to the other's, which makes the two spins' bands the same at every k-point. Of the orders that were searched, the best altermagnet lies 17 meV per Mn higher. That compares the best order of each sort on the structure and k-points of the search's rougher runs, and so leaves out what each gains by relaxing.", "The remaining notes are on the crystal's structure and ground state.", "In its magnetic order, a distortion strains the crystal by up to 1.0% and shifts atoms by up to 0.03 Å, which is averaged out in the structure that is given."]}}